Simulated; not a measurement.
{"material": "amorphous SiO₂/largely crystalline HfO₂ with an oxide layer of 50% Be and 50% Ge", "family": "dipole layers between amorphous silica and largely crystalline hafnia", "design": {"dopant": "Be", "codopant": "Ge", "share": 50}, "added_cations_1e14_per_cm2": {"Be": 3.63, "Ge": 3.63}, "method": "Learned potentials made this structure. NEP89 quenched the two films, and PET-MAD relaxed them, and then, with every mass set to 25 u, melted the middle of the stack at 5000 K, held it at 3200 K for 4.5 ps, cooled it to 1400 K in 9 ps and then to 100 K, and relaxed it. r²SCAN at 500 eV (PAW, Γ point, dipole correction) then relaxed it for up to 12 steps, towards 0.12 eV/Å. Atoms tagged 0 stayed where the potentials put them, and those tagged 2 moved as one body. The undoped stacks' and crystalline oxides' values were calculated beforehand in the DFT code, with the same PAW files. A threshold shift is the vacuum step of a blank, which is the same stack with a layer of HfO₂, less this stack's.", "check_against_measurements": "This method missed its check: for six elements, differences between mean shifts were 0.32 V off, where 0.25 was allowed and predicting no change gives 0.44. That supports a large change's direction, and not its size. The other quantities are unchecked. No measured shift was compared for Be. No measured shift was compared for Ge.", "limits": "There is no silicon channel, gate metal or fixed charge, and the layer was put at the interface by hand. The potentials have no explicit long-range electrostatics. PET-MAD's energies favour large dipoles more than r²SCAN's do, so it probably exaggerates differences between layers. The slab's free faces can set its gap. The melt's height is fixed by an assumed volume for each oxide, which the added thickness mostly repeats.", "note": "This is one small glass. Its step scatters from glass to glass by 0.6 to 1.2 V, depending on the layer, so only the mean of many is a prediction. A state's shares are as the DFT code divides it among the atoms, and another division would give other shares.", "zero_of_the_shifts": "The blank only adds HfO₂ to HfO₂, which should shift nothing, yet its vacuum step lies 0.26 ± 0.05 V from that of the stack with no layer, for an unknown cause. So the zero of these shifts is unsure by about that much, and those from the blank were mostly more negative than the measured ones.", "threshold_shift_of_all_cells_V": {"mean": 0.158, "standard_error": 0.072, "cells": 126, "mean_from_the_stack_with_no_layer": 0.423}, "r2SCAN": {"vacuum_step_hafnia_less_silica_eV": -2.257, "slab_gap_eV": 4.065, "highest_filled_state_shares": {"Si": 0.03, "O": 0.95, "Hf": 0.01, "Be": 0.01, "Ge": 0.01}, "lowest_empty_state_shares": {"Si": 0.01, "O": 0.46, "Hf": 0.47, "Be": 0.03, "Ge": 0.04}, "threshold_shift_V": -0.145, "largest_force_left_eV_per_angstrom": 0.106, "dopants": {"Be": {"effective_coordination_number": 3.39, "oxygen_bond_angstrom": 1.588, "share_of_its_oxygens_on_Si": 0.46, "share_of_its_oxygens_on_Hf": 0.69}, "Ge": {"effective_coordination_number": 4.16, "oxygen_bond_angstrom": 1.768, "share_of_its_oxygens_on_Si": 0.4, "share_of_its_oxygens_on_Hf": 0.53}}, "Si_O_Si_bridges": 40, "oxygens_on_one_Si": 16, "O_O_bonds": 0}, "structure_from_the_learned_potentials": {"cell_angstrom": [10.5, 10.5, 28.0], "elements": "Si O O O O O Si Si Si O O Si O O O O Si O Si O O Si Si O O O Si O O Si O O Si Si O Si O Si O O Si Si Si O O O O O Si O O O O O O O O O Si O O O Si O Si O Si O O O Si O Hf Hf Hf O O O O O O O O O O O O Hf Hf Hf O O Hf Hf Hf O Hf Hf O Hf Hf O O O O O Hf O O O Hf Hf O Hf O O O Hf O Hf O O O O O O O O Hf O O O O O O Hf Hf Hf O Hf O O O O O Be O Be O Ge Be O Ge O O Be O O Ge O Ge O O O", "tags": "11100010111010010101100000010100011110001100100101010010101101101001010122221122211221111112112221212121112211112111221221111222221221212221112211111111111111111111", "positions_angstrom": [[9.282, 5.805, 10.977], [9.006, 5.038, 9.603], [4.834, 10.275, 10.152], [1.648, 9.165, 5.445], [3.771, 7.743, 5.067], [7.476, 1.032, 5.708], [0.911, 2.713, 13.182], [8.667, 5.42, 8.121], [4.285, 4.866, 14.894], [0.364, 1.339, 12.513], [6.781, 1.472, 9.946], [5.131, 8.196, 5.854], [0.685, 9.303, 11.98], [7.151, 5.95, 8.001], [3.136, 3.356, 7.01], [5.693, 7.64, 11.105], [9.757, 3.975, 6.098], [8.696, 4.725, 12.04], [4.71, 3.02, 6.982], [1.235, 3.687, 11.931], [1.624, 4.224, 9.261], [0.182, 9.459, 6.061], [2.316, 7.725, 5.763], [6.136, 0.165, 7.73], [9.752, 8.157, 5.723], [8.655, 4.036, 7.287], [6.038, 0.501, 6.17], [2.429, 0.633, 11.025], [9.465, 2.635, 5.293], [1.554, 4.803, 10.789], [4.958, 1.707, 6.044], [1.26, 6.576, 5.344], [10.224, 6.617, 5.908], [4.004, 0.806, 11.252], [6.433, 4.032, 10.656], [5.73, 2.723, 10.007], [7.714, 7.212, 14.642], [5.891, 5.716, 7.012], [1.317, 1.88, 8.312], [0.708, 3.971, 6.816], [6.32, 0.039, 9.341], [7.122, 4.308, 12.119], [0.189, 0.71, 8.47], [9.818, 6.382, 7.48], [7.41, 8.957, 12.611], [0.458, 9.828, 7.637], [9.933, 0.17, 5.345], [4.443, 2.312, 10.901], [9.016, 1.282, 6.061], [10.236, 3.177, 14.224], [6.062, 6.858, 5.838], [10.5, 0.406, 10.033], [9.345, 1.273, 7.682], [4.539, 5.926, 7.904], [3.617, 7.78, 9.699], [2.402, 7.455, 7.373], [8.434, 7.191, 10.99], [9.585, 5.311, 5.17], [0.876, 0.291, 11.394], [2.983, 5.475, 10.957], [4.741, 8.423, 7.425], [4.553, 0.624, 12.774], [6.898, 8.551, 14.098], [5.104, 2.772, 8.526], [7.198, 8.237, 11.149], [5.697, 9.625, 5.347], [1.774, 3.389, 7.881], [0.384, 5.94, 11.037], [5.662, 4.224, 6.412], [6.962, 2.858, 12.908], [3.788, 7.325, 8.18], [7.251, 9.338, 9.908], [4.426, 4.458, 22.493], [7.926, 9.71, 22.512], [6.175, 1.794, 21.397], [7.926, 0.678, 21.119], [2.577, 7.292, 19.257], [2.773, 9.734, 18.281], [6.177, 8.416, 22.881], [4.427, 3.205, 20.908], [7.929, 8.46, 20.926], [0.978, 7.4, 17.107], [4.569, 0.117, 15.275], [6.173, 5.605, 22.926], [6.172, 0.359, 22.933], [6.21, 1.865, 19.324], [1.88, 1.645, 16.892], [3.806, 6.74, 12.145], [4.317, 8.559, 18.767], [5.898, 5.864, 17.574], [6.073, 7.138, 19.272], [4.426, 0.678, 21.111], [9.497, 7.442, 15.905], [2.503, 5.99, 17.474], [4.425, 9.712, 22.508], [0.925, 0.679, 21.112], [0.925, 4.459, 22.499], [7.973, 2.601, 18.546], [4.428, 8.457, 20.925], [6.25, 0.318, 16.566], [7.924, 4.458, 22.497], [4.164, 4.869, 18.307], [2.676, 0.362, 22.929], [10.112, 5.612, 15.648], [9.542, 3.222, 17.109], [2.158, 7.146, 13.244], [2.677, 7.048, 21.406], [9.672, 3.166, 22.872], [9.744, 2.146, 19.357], [4.864, 3.266, 14.868], [4.595, 2.978, 18.771], [0.869, 8.499, 18.761], [9.679, 8.418, 22.882], [7.822, 8.192, 18.715], [1.293, 4.675, 18.285], [7.742, 6.758, 17.332], [7.926, 5.933, 21.113], [9.675, 1.796, 21.401], [3.022, 4.885, 15.879], [9.677, 7.049, 21.407], [2.677, 5.606, 22.926], [6.066, 9.455, 18.125], [8.098, 0.751, 17.74], [9.665, 7.514, 19.331], [2.732, 2.167, 19.262], [2.677, 3.166, 22.864], [0.921, 3.206, 20.915], [9.677, 0.361, 22.933], [2.676, 1.795, 21.395], [7.925, 3.206, 20.912], [4.68, 1.803, 17.135], [9.675, 5.606, 22.927], [0.927, 5.931, 21.112], [0.382, 10.44, 18.153], [0.926, 8.456, 20.925], [0.943, 2.834, 18.534], [0.926, 9.713, 22.508], [6.176, 7.048, 21.405], [6.174, 3.164, 22.866], [3.36, 1.723, 15.505], [10.429, 8.443, 14.551], [6.61, 4.055, 18.056], [4.427, 5.931, 21.108], [2.676, 8.418, 22.879], [2.25, 2.417, 14.048], [6.952, 5.802, 14.458], [3.691, 8.85, 12.022], [4.48, 8.69, 10.6], [3.951, 5.285, 13.44], [6.653, 3.036, 14.594], [9.406, 10.447, 17.601], [9.088, 8.965, 17.28], [4.118, 9.633, 13.643], [2.442, 9.754, 14.27], [7.14, 9.666, 15.231], [1.837, 0.333, 17.741], [7.768, 4.395, 15.056], [6.468, 5.462, 13.013], [1.293, 8.612, 13.468], [5.614, 5.633, 15.526], [9.496, 4.02, 15.542], [5.265, 8.285, 14.012], [4.269, 7.247, 17.284], [7.158, 1.909, 15.741]]}, "structure_after_r2SCAN": {"cell_angstrom": [10.5, 10.5, 28.0], "elements": "Si O O O O O Si Si Si O O Si O O O O Si O Si O O Si Si O O O Si O O Si O O Si Si O Si O Si O O Si Si Si O O O O O Si O O O O O O O O O Si O O O Si O Si O Si O O O Si O Hf Hf Hf O O O O O O O O O O O O Hf Hf Hf O O Hf Hf Hf O Hf Hf O Hf Hf O O O O O Hf O O O Hf Hf O Hf O O O Hf O Hf O O O O O O O O Hf O O O O O O Hf Hf Hf O Hf O O O O O Be O Be O Ge Be O Ge O O Be O O Ge O Ge O O O", "tags": "11100010111010010101100000010100011110001100100101010010101101101001010122221122211221111112112221212121112211112111221221111222221221212221112211111111111111111111", "positions_angstrom": [[9.39, 5.79, 10.946], [9.072, 5.03, 9.583], [4.951, 10.238, 10.176], [1.648, 9.165, 5.445], [3.771, 7.743, 5.067], [7.476, 1.032, 5.708], [1.035, 2.622, 13.119], [8.667, 5.42, 8.121], [4.438, 4.692, 14.75], [0.495, 1.232, 12.489], [6.868, 1.463, 9.892], [5.131, 8.196, 5.854], [0.844, 9.213, 11.903], [7.151, 5.95, 8.001], [3.136, 3.356, 7.01], [5.817, 7.601, 11.014], [9.757, 3.975, 6.098], [8.82, 4.698, 12.002], [4.71, 3.02, 6.982], [1.315, 3.623, 11.882], [1.64, 4.23, 9.241], [0.182, 9.459, 6.061], [2.316, 7.725, 5.763], [6.136, 0.165, 7.73], [9.752, 8.157, 5.723], [8.655, 4.036, 7.287], [6.038, 0.501, 6.17], [2.541, 0.583, 10.972], [9.465, 2.635, 5.293], [1.632, 4.767, 10.772], [4.958, 1.707, 6.044], [1.26, 6.576, 5.344], [10.224, 6.617, 5.908], [4.105, 0.767, 11.261], [6.545, 4.0, 10.585], [5.803, 2.7, 9.969], [7.872, 7.062, 14.516], [5.891, 5.716, 7.012], [1.317, 1.88, 8.312], [0.708, 3.971, 6.816], [6.402, 0.025, 9.318], [7.261, 4.225, 12.039], [0.189, 0.71, 8.47], [9.818, 6.382, 7.48], [7.51, 8.915, 12.555], [0.458, 9.828, 7.637], [9.933, 0.17, 5.345], [4.572, 2.268, 10.93], [9.016, 1.282, 6.061], [10.338, 3.032, 14.147], [6.062, 6.858, 5.838], [10.556, 0.37, 10.031], [9.345, 1.273, 7.682], [4.539, 5.926, 7.904], [3.662, 7.755, 9.713], [2.402, 7.455, 7.373], [8.559, 7.184, 10.947], [9.585, 5.311, 5.17], [0.992, 0.217, 11.344], [3.082, 5.4, 10.9], [4.741, 8.423, 7.425], [4.602, 0.566, 12.804], [7.042, 8.41, 14.026], [5.104, 2.772, 8.526], [7.313, 8.216, 11.079], [5.697, 9.625, 5.347], [1.774, 3.389, 7.881], [0.488, 5.921, 11.036], [5.662, 4.224, 6.412], [7.151, 2.753, 12.795], [3.788, 7.325, 8.18], [7.365, 9.335, 9.856], [4.603, 4.23, 22.354], [8.103, 9.482, 22.372], [6.352, 1.565, 21.257], [8.103, 0.45, 20.98], [2.743, 7.08, 19.126], [2.958, 9.527, 18.143], [6.354, 8.188, 22.741], [4.604, 2.977, 20.769], [8.106, 8.231, 20.787], [1.158, 7.212, 16.978], [4.754, -0.107, 15.226], [6.35, 5.377, 22.787], [6.349, 0.131, 22.793], [6.375, 1.64, 19.167], [2.058, 1.433, 16.738], [3.946, 6.653, 12.06], [4.491, 8.349, 18.63], [6.063, 5.66, 17.45], [6.25, 6.926, 19.141], [4.603, 0.449, 20.972], [9.649, 7.285, 15.776], [2.666, 5.789, 17.338], [4.602, 9.484, 22.369], [1.102, 0.451, 20.973], [1.102, 4.231, 22.36], [8.153, 2.412, 18.419], [4.605, 8.229, 20.786], [6.419, 0.169, 16.491], [8.101, 4.229, 22.358], [4.334, 4.677, 18.179], [2.852, 0.134, 22.79], [10.283, 5.462, 15.55], [9.678, 3.07, 17.008], [2.312, 7.063, 13.182], [2.854, 6.82, 21.266], [9.849, 2.938, 22.733], [9.914, 1.932, 19.226], [5.026, 3.1, 14.709], [4.766, 2.78, 18.626], [1.039, 8.299, 18.623], [9.856, 8.19, 22.743], [7.993, 7.997, 18.577], [1.498, 4.424, 18.127], [7.904, 6.589, 17.187], [8.103, 5.705, 20.974], [9.852, 1.568, 21.261], [3.185, 4.705, 15.748], [9.854, 6.821, 21.268], [2.854, 5.378, 22.787], [6.243, 9.261, 18.027], [8.29, 0.549, 17.617], [9.842, 7.291, 19.198], [2.909, 1.937, 19.123], [2.854, 2.938, 22.725], [1.098, 2.978, 20.775], [9.854, 0.133, 22.794], [2.853, 1.567, 21.256], [8.102, 2.978, 20.772], [4.819, 1.664, 16.97], [9.852, 5.378, 22.787], [1.104, 5.702, 20.973], [0.574, 10.267, 18.041], [1.103, 8.228, 20.786], [1.116, 2.592, 18.385], [1.102, 9.484, 22.368], [6.353, 6.82, 21.266], [6.351, 2.936, 22.726], [3.516, 1.512, 15.33], [10.569, 8.335, 14.455], [6.769, 3.868, 17.972], [4.604, 5.703, 20.969], [2.853, 8.19, 22.74], [2.386, 2.358, 13.967], [7.082, 5.663, 14.373], [3.833, 8.78, 12.004], [4.581, 8.647, 10.573], [4.076, 5.166, 13.319], [6.821, 2.886, 14.483], [9.603, 10.263, 17.483], [9.298, 8.778, 17.188], [4.276, 9.493, 13.615], [2.588, 9.656, 14.239], [7.309, 9.482, 15.194], [2.031, 0.127, 17.598], [7.904, 4.26, 14.979], [6.572, 5.343, 12.946], [1.445, 8.531, 13.394], [5.754, 5.459, 15.413], [9.626, 3.888, 15.456], [5.417, 8.118, 13.948], [4.439, 7.049, 17.156], [7.313, 1.748, 15.633]]}, "run_times": ["melt and quench of 2 cells with the learned potential PET-MAD, 64 runs (164 atoms): 3,076 to 6,267 s each on 4 vCPUs (AMD EPYC).", "r²SCAN relaxation, 128 runs (164 atoms): 103 to 547 s each on 16 vCPUs (AMD EPYC, Intel Xeon).", "HSE06 single point, 4 runs (164 atoms): 415 to 1,285 s each on 16 vCPUs (AMD EPYC, Intel Xeon)."]}